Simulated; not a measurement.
{"what": "The passage of one Ir atom through graphene with a single C vacancy.", "series": ["Metals through graphene with a single C vacancy (the metal changes)", "Ir through graphene with a single C vacancy, under biaxial tension (the strain changes)", "Ir through openings in graphene (the opening changes)"], "method": "Plane-wave PAW DFT in our DFT code, with a smooth cutoff about 570 eV, Gaussian smearing of 0.05 eV, a dipole correction and a search for lower electronic states at each minimum and top. Structures, and every value that names no other method, are from r²SCAN+rVV10 on a shifted 2×2 k-mesh, at its own lattice constant. The values of HSE06+rVV10, rev-vdW-DF2, RPBE are single points at those structures, and not their own minima or saddles. HSE06's rVV10 has our DFT code's own fitted damping. RPBE has no dispersion. Each value under energies includes the change that r²SCAN+rVV10 gave on a shifted 4×4 k-mesh. The periodic cell is neutral, with one guest, and the sheet free-standing, with no substrate, metal film or field. Energies are static, with no zero-point or thermal terms, and with collinear spin and no spin–orbit coupling.", "search": "The learned potential PET-MAD-S 1.6 proposed the structures: it dropped the atom on up to ten spots of each face (or of one, where they're alike) and put it at 16 random places in the sheet, all within 2.3 Å of the defect's middle, and relaxed 15 ways through, of which 1 had its minima relaxed in DFT. The minima and tops given here were then relaxed in r²SCAN+rVV10, with every atom free and the cell fixed, the tops by a climbing elastic band. The atom was also dropped into the widest channel in r²SCAN+rVV10 itself. The path is the lowest over all those hops, which may be joined through copies by symmetry. Hops that looked far lower than the highest weren't climbed. No path was tried on which the atom stays behind in place of one of the sheet's, so a lower route may exist.", "lab_check": "The barriers are unchecked, as we found no measured one for a metal's passage through a known opening. Against related measurements, mostly on supported sheets or bulk crystals, r²SCAN+rVV10 missed two of our marks. Taking a top under the free atom's energy plus 0.3 eV as passable, it gave 4 of 5 reported outcomes (3 of them inferred with DFT's help), but not the only one that was blocked, Au at bilayer silica. For K on graphene it gave a binding 46% (0.46 eV) stronger, and a height just over 7% lower, than those on graphite, against marks of 25% and 7%. It met our marks on 6 bond lengths in graphene's holes (1.2% off on average; 4 are EXAFS fits of N-doped carbon powders) and on adatoms' sites and magnetism (5 of 6 right, but not Co's site).", "known_errors": "The search can miss a lower path or minimum. A second one, with other random starts and twice the effort, moved 5 of 58 random cases' barriers by over 0.1 eV: one down by 0.4 eV (53%), and four up by 8 to 14%. Another learned potential led DFT to a barrier over 0.1 eV lower in 2 of 27 (by 4 to 5%), and to such a deeper minimum in 1 of 28 (by 7% of its binding). Cells about twice as large moved 10 barriers by 0.05 eV on average (1.5% of their mean, but 45% of the smallest), and their binding energies by up to 7%, though the cases that depend most on the k-mesh weren't among them. In 4 cases VASP, on the same structures, differed by up to 0.02 eV in the barrier (at most 8%) and up to 0.13 eV in the binding energy (29% of that one).", "definitions": "A minimum counts if the guest has pulled none of the sheet's atoms from its place and lies within 3.1 Å of the defect's axis, or else only where no other was found. A landing is the lowest such one that an atom dropped from that side relaxed into, which can lie within the sheet, or at which the proposed paths stopped at over 0.5 Å from the middle on that side, if the way from there has the same top. A barrier is the path's top over that landing, so it leaves out the energy to get away again afterwards. The binding energy is the free atom's and the empty sheet's, less that of the deepest minimum that counts, which needn't lie on the path. A height is over the sheet's middle plane, as that lies about the atom. The solid metal is fcc Ir.", "empty_sheet": {"cell": "C71", "unstrained_lattice_constant_A": 2.455, "faces_are_alike": true, "widest_straight_channel_radius_to_the_nuclei_A": 1.4, "buckling_A": 0.01, "cell_moment_muB": {"r²SCAN+rVV10": 2.0, "HSE06+rVV10": 2.0, "rev-vdW-DF2": 1.87, "RPBE": 1.96}, "work_function_of_the_upper_face_eV": 4.51, "about": "This is the lowest form that was found from starts near the plain cut. One whose atoms have hopped to other sites could be lower.", "largest_move_as_the_opening_relaxed_A": 0.2}, "free_atom_moment_muB": {"r²SCAN+rVV10": 3.0, "HSE06+rVV10": 3.0, "rev-vdW-DF2": 3.0, "RPBE": 3.0}, "outcome": "In r²SCAN+rVV10 the opening holds the atom 8.2 eV more tightly than the perfect sheet does, so getting away costs more than passing.", "energies": {"barrier_from_above_eV": {"r²SCAN+rVV10": 3.51, "HSE06+rVV10": 3.71, "rev-vdW-DF2": 3.44, "RPBE": 3.64}, "binding_energy_eV": {"r²SCAN+rVV10": 9.35, "HSE06+rVV10": 9.36, "rev-vdW-DF2": 9.47, "RPBE": 8.46}, "top_over_the_free_atom_eV": {"r²SCAN+rVV10": -5.84, "HSE06+rVV10": -5.65, "rev-vdW-DF2": -6.03, "RPBE": -4.82}, "deepest_minimum_over_the_solid_metal_eV": {"r²SCAN+rVV10": -1.77}, "top_over_the_solid_metal_eV": {"r²SCAN+rVV10": 1.74}, "deepest_minimum_over_an_adatom_on_the_perfect_sheet_eV": {"r²SCAN+rVV10": -8.16, "HSE06+rVV10": -8.18, "rev-vdW-DF2": -7.96, "RPBE": -7.81}, "top_over_an_adatom_on_the_perfect_sheet_eV": {"r²SCAN+rVV10": -4.65, "HSE06+rVV10": -4.47, "rev-vdW-DF2": -4.52, "RPBE": -4.17}}, "agreement": {"barrier_from_above": "The 4 functionals span 0.27 eV (8% of r²SCAN+rVV10's value), and agree on the sign.", "binding_energy": "The 4 functionals span 1.01 eV (11% of r²SCAN+rVV10's value), and agree on the sign.", "top_over_the_free_atom": "The 4 functionals span 1.21 eV (21% of r²SCAN+rVV10's value), and agree on the sign."}, "rates": {"about": "log₁₀ of the passages a second of an atom at the upper landing, by Arrhenius's law with an assumed, and not calculated, attempt frequency of 10¹³ per second. It leaves out getting away on the far side, and the atom's leaving by easier ways.", "at_100_C": {"r²SCAN+rVV10": -34.4, "HSE06+rVV10": -37.1, "rev-vdW-DF2": -33.5, "RPBE": -36.2, "spread_in_decades": 3.6}, "at_400_C": {"r²SCAN+rVV10": -13.3, "HSE06+rVV10": -14.8, "rev-vdW-DF2": -12.8, "RPBE": -14.3, "spread_in_decades": 2.0}}, "landing_from_above": {"height_A": 1.29, "nearest_neighbours_A": {"C": [1.88, 1.88, 1.88]}, "guest_hirshfeld_moment_muB": 0.47, "guest_bader_charge_e": 0.43, "largest_move_of_a_sheet_atom_A": 0.7, "cell_moment_muB": {"r²SCAN+rVV10": 1.0, "HSE06+rVV10": 1.0, "rev-vdW-DF2": 1.0, "RPBE": 1.0}, "work_function_of_the_upper_face_eV": 4.02}, "top_of_the_path": {"height_A": -0.21, "nearest_neighbours_A": {"C": [1.78, 1.78, 1.78]}, "guest_hirshfeld_moment_muB": 0.0, "guest_bader_charge_e": 0.42, "largest_move_of_a_sheet_atom_A": 0.96, "cell_moment_muB": {"r²SCAN+rVV10": 0.0, "HSE06+rVV10": 0.0, "rev-vdW-DF2": 0.0, "RPBE": 0.0}, "work_function_of_the_upper_face_eV": 4.64, "energy_of_bending_the_sheet_alone_eV": 2.58}, "path": {"about": "From above to below, in r²SCAN+rVV10, without the finer mesh. Energies count from the landing from above, and the images' include the smearing's entropy.", "steps": [{"minimum_eV": 0.0, "height_A": 1.29, "nearest_neighbours_A": {"C": [1.88, 1.88, 1.88]}}, {"hop": "climbed", "top_eV": 3.53, "images_height_A": [1.29, 1.22, 1.11, 0.8, -0.21, -1.29], "images_eV": [0.0, 0.32, 0.93, 1.93, 3.53, 0.0], "images_cell_moment_muB": [1.0, 1.0, 1.0, 1.0, 0.0, 1.0]}, {"minimum_eV": 0.0, "height_A": -1.29, "nearest_neighbours_A": {"C": [1.88, 1.88, 1.88]}}], "crosses_this_far_from_the_axis_A": 0.0}, "structures": {"about": "Cartesian positions in Å, from r²SCAN+rVV10, of the guest and of 24 of the sheet's atoms about its way.", "cell": [[14.728, 0.0, 0.0], [-7.364, 12.755, 0.0], [0.0, 0.0, 14.0]], "empty": ["C 1.19 -0.51 0.00", "C -1.14 1.99 0.00", "C 0.15 1.29 0.00", "C -1.18 3.46 0.00", "C 1.15 -1.98 0.00", "C 2.40 -2.75 0.00", "C 2.46 0.05 0.00", "C 3.68 -0.68 0.00", "C 1.28 2.10 0.00", "C 2.53 1.46 0.00", "C 0.02 4.21 0.00", "C 1.25 3.53 0.00", "C 3.66 -2.09 0.00", "C 3.73 2.15 0.00", "C -3.73 -0.74 0.00", "C -3.72 -2.15 0.00", "C -2.50 -2.86 0.00", "C -2.50 -0.04 0.00", "C -1.37 -0.79 0.00", "C -3.65 2.10 0.00", "C -2.43 1.38 0.00", "C 0.00 -4.21 0.00", "C -1.28 -2.15 0.00", "C -0.02 -2.79 0.00"], "landing_from_above": ["Ir 0.00 0.00 1.65", "C 1.37 -0.79 0.62", "C -1.24 2.17 0.32", "C 0.00 1.58 0.62", "C -1.23 3.56 0.07", "C 1.26 -2.16 0.32", "C 2.47 -2.85 0.07", "C 2.50 -0.01 0.32", "C 3.70 -0.71 0.07", "C 1.24 2.17 0.32", "C 2.47 1.43 0.26", "C 0.00 4.26 0.01", "C 1.23 3.56 0.07", "C 3.69 -2.13 0.01", "C 3.68 2.12 0.05", "C -3.70 -0.71 0.07", "C -3.69 -2.13 0.01", "C -2.47 -2.85 0.07", "C -2.50 -0.01 0.32", "C -1.37 -0.79 0.62", "C -3.68 2.12 0.05", "C -2.47 1.43 0.26", "C 0.00 -4.25 0.05", "C -1.26 -2.16 0.32", "C 0.00 -2.85 0.26"], "top_of_the_path": ["Ir 0.01 0.00 -0.73", "C 1.54 -0.89 -0.80", "C -1.28 2.26 -0.51", "C 0.00 1.78 -0.79", "C -1.25 3.62 -0.16", "C 1.31 -2.24 -0.52", "C 2.50 -2.90 -0.17", "C 2.60 -0.01 -0.52", "C 3.76 -0.72 -0.17", "C 1.28 2.26 -0.52", "C 2.50 1.44 -0.44", "C 0.00 4.30 -0.05", "C 1.26 3.62 -0.17", "C 3.72 -2.15 -0.06", "C 3.69 2.13 -0.12", "C -3.76 -0.72 -0.16", "C -3.72 -2.15 -0.05", "C -2.51 -2.90 -0.17", "C -2.60 -0.02 -0.51", "C -1.54 -0.89 -0.79", "C -3.69 2.13 -0.11", "C -2.50 1.44 -0.43", "C 0.00 -4.26 -0.13", "C -1.31 -2.24 -0.52", "C 0.00 -2.88 -0.44"]}, "run_times": ["relaxation with r²SCAN+rVV10 in our DFT code (2 atoms): 4 s on 8 vCPUs (AMD EPYC).", "starting structures, relaxed by the learned potential PET-MAD-S 1.6 (71 atoms): 60 s on 4 vCPUs (AMD EPYC).", "r²SCAN+rVV10 relaxations in our DFT code, with searches for lower electronic states, 17 runs (71 to 72 atoms): 144 to 320 s each on 16 vCPUs (AMD EPYC).", "a search for resting places and paths, by the learned potential PET-MAD-S 1.6 (72 atoms): 530 s on 8 vCPUs (AMD EPYC).", "r²SCAN+rVV10 climbing elastic band in our DFT code, with a search for lower electronic states at its top (72 atoms): 965 s on 16 vCPUs (AMD EPYC).", "single points in our DFT code, with searches for lower electronic states, by r²SCAN+rVV10, rev-vdW-DF2, RPBE, 4 runs (1 to 72 atoms): 139 to 563 s each on 16 vCPUs (AMD EPYC).", "HSE06+rVV10 single point in our DFT code, started from r²SCAN+rVV10's, with searches for lower electronic states, 4 runs (1 to 72 atoms): 28 to 34 s each on one H200.", "single points in our DFT code, with searches for lower electronic states, by r²SCAN+rVV10 (71 atoms): 164 s on 16 vCPUs (AMD EPYC).", "r²SCAN+rVV10 relaxation of the solid metal in our DFT code (1 atoms): 9 s on 8 vCPUs (AMD EPYC)."]}